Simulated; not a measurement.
{"formula": "GeAsS", "space_group": "Pnna", "property": "Seebeck coefficient against doping and temperature", "of": {"carriers": "holes"}, "method": {"name": "Boltzmann equation at a constant relaxation time, on HSE06's bands with spin–orbit coupling, as our own script fitted them to its levels and r²SCAN's", "program": "The DFT code and BoltzTraP2 26.3.1", "known_error": "In our only tests with gaps over 1 eV in r²SCAN, on three oxides and TiCoSb, whose gaps reach 2.2 eV, it fell short of all 14 measured coefficients, typically by a third. Our checks add no k-points between the lines that a note describes, so a value can occasionally be off by several times what they show, above all where many bands cross near an edge, as in a supercell."}, "notes": ["Each mass is that of one parabolic band with as many holes and the same conductivity or Seebeck coefficient.", "The values without an axis are for grains of all orientations side by side.", "While one sign of carrier conducts, the coefficient depends on how the relaxation time changes with energy, and not on its length. The second set of values has scattering in proportion to the density of states, which in doped crystals missed measurements by more, nearly always falling short, and sometimes had the wrong sign.", "The highest power factor is sought among the dopings of 10¹⁷ to 10²¹ per cm³ that give the coefficient the carriers' own sign, and leave the Fermi level within 0.5 eV of the gap.", "Doping only moves the Fermi level in the static crystal's bands, which is crude at 10²¹ per cm³. Phonon drag and polarons are left out, and whether the crystal can be so doped or so heated isn't calculated.", "The remaining notes are on the crystal's structure and ground state.", "The gap in r²SCAN+rVV10 is typically 20 to 30% too narrow, by our tests."], "structure": {"cell": {"a": 4.981, "b": 10.004, "c": 11.635}, "sites": [["Ge", "4c", 0.25, 0, 0.2373], ["Ge", "4d", 0.6909, 0.25, 0.25], ["As", "8e", 0.0814, 0.5897, 0.8751], ["S", "8e", 0.0743, 0.651, 0.3811]], "relaxed_in": "r²SCAN+rVV10", "starting_structure": "a guess, made by putting other elements into another crystal's structure, and relaxing or resizing it with learned potentials"}, "values": {"net_doping_per_cm3": [1e+18, 1e+19, 1e+20, 1e+21], "seebeck_coefficient_microvolt_per_K": {"300 K": [584, 389, 218, 100], "600 K": [720, 522, 327, 149], "900 K": [769, 570, 373, 181]}, "seebeck_coefficient_with_scattering_by_density_of_states_microvolt_per_K": {"300 K": [479, 283, null, 13], "600 K": [608, 410, 218, 70], "900 K": [685, 487, 292, 122]}, "seebeck_coefficient_by_axis_microvolt_per_K": {"a": {"300 K": [566, 371, 199, 92], "600 K": [706, 508, 315, 143], "900 K": [762, 564, 367, 178]}, "b": {"300 K": [608, 412, 236, 101], "600 K": [728, 530, 334, 151], "900 K": [773, 574, 377, 183]}, "c": {"300 K": [null, null, 210, 102], "600 K": [717, 519, 326, 151], "900 K": [768, 569, 372, 180]}}, "conductivity_over_relaxation_time_1e18_per_ohm_m_s": {"300 K": [0.027, 0.26, 2.4, 16], "600 K": [0.016, 0.16, 1.6, 13], "900 K": [0.012, 0.12, 1.2, 10]}, "conductivity_over_relaxation_time_by_axis_1e18_per_ohm_m_s": {"a": {"300 K": [0.022, 0.22, 1.9, 11], "600 K": [0.012, 0.11, 1.1, 8.4], "900 K": [0.0082, 0.081, 0.8, 6.8]}, "b": {"300 K": [0.033, 0.33, 3.2, 24], "600 K": [0.023, 0.23, 2.2, 19], "900 K": [0.017, 0.17, 1.7, 15]}, "c": {"300 K": [null, null, 2.1, 14], "600 K": [0.014, 0.14, 1.4, 11], "900 K": [0.01, 0.1, 1.0, 8.9]}}, "fermi_level_below_the_valence_band_top_eV": {"300 K": [-0.1, -0.04, 0.02, 0.12], "600 K": [-0.3, -0.18, -0.06, 0.08], "900 K": [-0.51, -0.34, -0.15, 0.04]}, "conductivity_mass_in_electron_masses": {"300 K": [1.1, 1.1, 1.2, 1.8], "600 K": [1.7, 1.8, 1.8, 2.2], "900 K": [2.4, 2.4, 2.4, 2.7]}, "seebeck_mass_in_electron_masses": {"300 K": [2.0, 2.1, 2.4, 3.6], "600 K": [2.9, 2.9, 2.9, 3.0], "900 K": [2.8, 2.8, 2.8, 2.7]}, "highest_power_factor_over_relaxation_time_1e10_W_per_m_K2_s": {"300 K": 17, "600 K": 29, "900 K": 34}, "doping_at_that_power_factor_per_cm3": {"300 K": 6e+20, "600 K": 7e+20, "900 K": 9e+20}, "seebeck_coefficient_at_that_power_factor_microvolt_per_K": {"300 K": 127, "600 K": 175, "900 K": 188}, "gap_of_these_bands_eV": 2.58}, "ground_state": {"method": "r²SCAN+rVV10", "program": "dft", "energy_above_hull_meV_per_atom": 0, "magnetic_order": "none"}, "notes_on_the_results": {"notes": ["The bands are r²SCAN's, corrected by a fit to HSE06's own levels at 36 k-points. Near the edges the fit misses a point that is left out of it by about 7 meV, on average.", "The bands have a gap of 2.58 eV, against a gap of 2.12 eV in r²SCAN with spin–orbit coupling.", "Within 0.3 eV of their top, the valence bands have maxima at a point near k = (0.35, 0, 0) (2 valleys), at a point near k = (0.36, 0, 0.14) (2 valleys, 0.07 eV lower), at the zone-boundary point k = (0, 0, 0.5) (one valley, shared by 2 bands, 0.08 eV lower), at the zone-boundary point k = (0.5, 0.5, 0.5) (one valley, 0.15 eV lower) and further off at other points. Here k is in the reciprocal axes of the conventional cell. Valleys with a barrier of under 15 meV between them count as one. Where two bands cross, the interpolation can make the crossing look like a valley.", "The sums count the calculated bands' states within 1.2 eV of the band edges, with BoltzTraP2's limit on the Fermi function's argument (fd._FD_XMAX) set to 60. For the second set, our script finds the mean squared velocity at each energy in bins of 0.005 meV, on up to eight randomly shifted k-meshes.", "BoltzTraP2 interpolated the bands from 437 k-points that symmetry leaves distinct, and misses further points near the edges by about 3 meV. The crystal's lattice planes lie up to 11.6 Å apart, so each k-point near a band edge was put on a line of 12 across the zone, at right angles to those planes. As a check, the sums were repeated with lines of half as many, and with a Fourier series that is smoother from one line to the next, each time with other random shifts. That changes the given tables of Seebeck coefficients and conductivities by 5% or less, with a coefficient's size taken as at least 86 μV/K and at most 500. Any that it changes by over 5%, or doesn't give, is null, as is an axis's coefficient wherever its conductivity is. So is any mass or power factor that rests on one, or itself changes by over 10%, or whose best doping isn't settled."]}, "run_times": {"this_property": ["r²SCAN single point (24 atoms, 16 k-points): 14 s on 4 vCPUs (AMD EPYC).", "r²SCAN single point (24 atoms, 72 k-points): 11 s on 16 vCPUs (AMD EPYC).", "r²SCAN single point with band energies, 3 runs (24 atoms, 16 k-points): from 9 s (bands at 20 k-points) to 19 s (bands at 53 k-points) on 16 vCPUs (AMD EPYC), summing to 42 s.", "r²SCAN single point with band energies (24 atoms, 16 k-points, bands at 10 k-points): 21 s on 4 vCPUs (AMD EPYC).", "r²SCAN+SOC single point with band energies, 10 runs (24 atoms, 16 k-points): from 12 s (bands at 1 k-point) to 63 s (bands at 41 k-points) on 16 vCPUs (AMD EPYC), summing to 6.7 min.", "Gaussian-process model of a hybrid's correction to the bands, 3 runs: 1 to 3 s each on 4 vCPUs (Intel Xeon), summing to 6 s.", "HSE06+SOC single point with band energies, 5 runs (24 atoms, 8 k-points, bands at 6 k-points, light settings): 1.9 to 2.1 min each on 32 vCPUs (AMD EPYC), summing to 10 min.", "r²SCAN+SOC single point with band energies, 5 runs (24 atoms, 16 k-points): from 71 s (bands at 53 k-points) to 2.6 min (bands at 54 k-points) on 16 vCPUs (Intel Xeon), summing to 9.9 min.", "BoltzTraP2, band interpolation and Boltzmann transport, 3 runs (24 atoms, 24 bands): from 22 s to 43 s (both of those: 437 irreducible k-points) on 4 vCPUs (AMD EPYC), summing to 1.7 min.", "BoltzTraP2, band interpolation and search for valleys (24 atoms, 24 bands, 176 irreducible k-points): 9 s on 4 vCPUs (AMD EPYC).", "Together these used 10 vCPU-hours."]}}